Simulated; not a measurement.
{"property": "binding energies and charge levels of a defect pair", "host": "β-Si₃N₄", "formula": "Si3N4", "space_group": "P6_3/m", "defect": "C on a site of Si next to an interstitial H", "symbol": "C_Si–H_i", "method": "The defects' values and the gaps are calculated by DFT, and not measured. The main ones are the hybrid HSE06's, with PBE0's and r²SCAN's beside them where those were obtained. The program is the DFT code, a plane-wave PAW code, at 420 eV, with one mean-value k-point in each supercell. In every functional the cell is held at r²SCAN's lattice, and the host's sites and the distances between them are r²SCAN's. At each charge r²SCAN relaxed many starts in the small cell (sites, bonds made or broken, spins and random moves), and the best of those in the main cell. HSE06 then relaxed the best few at the charges that might be stable, with further starts where a carrier might settle on one atom. PBE0, whose gap is wider, relaxed HSE06's lowest states again. Charged cells have Kumagai and Oba's correction (Phys. Rev. B 89, 195205), by our own code, with the static permittivity. Band edges are the perfect crystal's in the same functional, a hybrid's from a coarse mesh plus r²SCAN's change to a fine one, and they aren't shifted to the measured gap. As a check of the size, r²SCAN's lowest structures were relaxed again in the large cell. There is no spin–orbit coupling, dispersion term or vibrational energy. Each run's spin is collinear and fixed. Open shells with no net spin were tried only on dangling bonds in a covalent crystal, or where some moments had turned over by themselves. Holes on separate anions were mostly tried only with parallel spins, so their net spin is undecided.", "known_error": "Against 60 measured levels of pairs, most of them in Si and none a deep one in an oxide, this method's HSE06 missed by 0.09 eV on average and by at most 0.42, so close levels or spins may be in the wrong order, and 14 of the 60 came out metastable or at or beyond a band's edge. Against 18 measured binding energies HSE06 missed by 0.21 eV on average and by at most 0.74, nearly always binding too strongly. Other functionals' values weren't checked against measurements. Levels in wide-gap oxides and nitrides are probably less sure, since they move with the share of exact exchange. The large cell moved about 95% of r²SCAN's levels and bindings by 0.09 eV or less, though it tends to move a layered host's further. Searching 61 defects again, with three times the random moves, found a lower state in HSE06 for 5 of them, by 0.2 to 0.5 eV, and at 7 of 183 stable charges.", "definitions": "The two parts are nearest neighbours of their kinds of site, and an interstitial lies beside its partner or on an atom beside it. A binding energy is the separate parts' energy less the pair's, so it's positive where they attract. At a fixed charge the parts share it in the cheapest way that their counted states allow, which may leave a hole (h⁺) or an electron (e⁻) to the crystal. At a given Fermi level each has its own stable charge, and electrons come and go at that level. A neutral defect is the lowest of its neutral state and its charged ones with their carriers given to the crystal, at the band's edge or self-trapped. Each charge has the lowest sites, shape and spin that were found for it, so a level may join states on unlike sites. Levels are thermodynamic. Stable charges, structures and unlabelled values are HSE06's. A level at or just beyond an edge is of a localised state, and may lie inside the real gap, above all where HSE06's is too narrow. Another functional's values are for the same charges, from its own valence band, and may lie outside its own gap. They're left out where no such state was obtained in it, or its lowest isn't counted. A state isn't counted if a carrier has over 30% of its weight spread on the far half of the atoms, so shallow, hydrogen-like levels are missing, and such a donor or acceptor shows as charged across the gap. Nor is one in which the host breaks down at an extreme charge, by joining its anions with more holes than the parts bring or by further atoms leaving their sites, though most that have a milder charge's shape do count, as do most pairs with v_O at +2. Such states weren't searched in full. A state's energy is its cell's less the perfect cell's, with its electrons exchanged at the valence band's top and no reservoir for its atoms. Its nearest atoms are in Å from its middle. An atom's moment is the spin in its share of the cell, which can be a neighbour's dangling bond's. A small v is a vacancy.", "notes_with_values_in_HSE06_unless_they_name_another_method": ["Some of these results are doubtful; see the notes after them."], "band_gap_eV": {"HSE06": 5.78, "PBE0": 6.54, "r2SCAN": 4.99}, "binding_energies": {"at_fixed_charge": [{"reaction": "C_Si(0) + H_i(+1) → C_Si–H_i(+1)", "binding_eV": {"HSE06": 0.99, "PBE0": 1.0, "r2SCAN": 1.06, "r2SCAN_in_the_large_cell": 1.07}}, {"reaction": "C_Si(0) + H_i(-1) → C_Si–H_i(-1)", "binding_eV": {"HSE06": 1.89, "PBE0": 1.9, "r2SCAN": 1.98, "r2SCAN_in_the_large_cell": 1.98}}, {"reaction": "C_Si(-2) + H_i(-1) → C_Si–H_i(-3)", "binding_eV": {"HSE06": 1.32, "PBE0": 1.33, "r2SCAN": 1.33, "r2SCAN_in_the_large_cell": 1.3}}], "by_fermi_level_in_HSE06": [{"fermi_level": "the valence band's top", "reaction": "C_Si(+1) + H_i(+1) + e⁻ → C_Si–H_i(+1)", "binding_eV": {"HSE06": 0.55}}, {"fermi_level": "mid-gap", "reaction": "C_Si(0) + H_i(+1) + 2 e⁻ → C_Si–H_i(-1)", "binding_eV": {"HSE06": 1.0}}, {"fermi_level": "the conduction band's bottom", "reaction": "C_Si(-4) + H_i(-1) → C_Si–H_i(-3) + 2 e⁻", "binding_eV": {"HSE06": 0.57}}], "between_neutral_defects_in_HSE06": {"binding_eV": {"HSE06": 1.99}, "with_their_carriers_in_the_crystal": []}}, "stable_charges_in_HSE06": [1, -1, -3], "charge_transition_levels": [{"transition": "(+1/-1)", "above_valence_band_eV": {"HSE06": 2.88, "PBE0": 3.26, "r2SCAN": 2.22, "r2SCAN_in_the_large_cell": 2.23}, "below_conduction_band_in_HSE06_eV": 2.89}, {"transition": "(-1/-3)", "above_valence_band_eV": {"HSE06": 4.54, "PBE0": 4.93, "r2SCAN": 3.92, "r2SCAN_in_the_large_cell": 3.94}, "below_conduction_band_in_HSE06_eV": 1.24}], "levels_of_metastable_charges_between": [{"transition": "(+1/0)", "above_valence_band_eV": {"HSE06": 2.96, "r2SCAN": 2.29}, "below_conduction_band_in_HSE06_eV": 2.82}, {"transition": "(0/-1)", "above_valence_band_eV": {"HSE06": 2.8, "r2SCAN": 2.15}, "below_conduction_band_in_HSE06_eV": 2.97}, {"transition": "(-1/-2)", "above_valence_band_eV": {"HSE06": 4.92, "r2SCAN": 4.13}, "below_conduction_band_in_HSE06_eV": 0.86}, {"transition": "(-2/-3)", "above_valence_band_eV": {"HSE06": 4.16, "r2SCAN": 3.71}, "below_conduction_band_in_HSE06_eV": 1.62}], "parts_alone": {"C_Si": {"stable_charges_in_HSE06": [1, 0, -2, -4], "charge_transition_levels": [{"transition": "(+1/0)", "above_valence_band_eV": {"HSE06": 0.44, "PBE0": 0.82, "r2SCAN": -0.01, "r2SCAN_in_the_large_cell": -0.01}, "below_conduction_band_in_HSE06_eV": 5.33}, {"transition": "(0/-2)", "above_valence_band_eV": {"HSE06": 4.26, "PBE0": 4.64, "r2SCAN": 3.59, "r2SCAN_in_the_large_cell": 3.6}, "below_conduction_band_in_HSE06_eV": 1.52}, {"transition": "(-2/-4)", "above_valence_band_eV": {"HSE06": 5.4, "PBE0": 5.79, "r2SCAN": 4.72, "r2SCAN_in_the_large_cell": 4.73}, "below_conduction_band_in_HSE06_eV": 0.38}], "levels_of_metastable_charges_between": [{"transition": "(0/-1)", "above_valence_band_eV": {"HSE06": 4.32, "PBE0": 4.7, "r2SCAN": 3.55, "r2SCAN_in_the_large_cell": 3.55}, "below_conduction_band_in_HSE06_eV": 1.46}, {"transition": "(-1/-2)", "above_valence_band_eV": {"HSE06": 4.2, "PBE0": 4.59, "r2SCAN": 3.63, "r2SCAN_in_the_large_cell": 3.65}, "below_conduction_band_in_HSE06_eV": 1.58}, {"transition": "(-2/-3)", "above_valence_band_eV": {"HSE06": 5.41, "PBE0": 5.8, "r2SCAN": 4.66, "r2SCAN_in_the_large_cell": 4.7}, "below_conduction_band_in_HSE06_eV": 0.36}, {"transition": "(-3/-4)", "above_valence_band_eV": {"HSE06": 5.39, "PBE0": 5.77, "r2SCAN": 4.77, "r2SCAN_in_the_large_cell": 4.75}, "below_conduction_band_in_HSE06_eV": 0.39}]}, "H_i": {"stable_charges_in_HSE06": [1, -1], "charge_transition_levels": [{"transition": "(+1/-1)", "above_valence_band_eV": {"HSE06": 3.33, "PBE0": 3.71, "r2SCAN": 2.68, "r2SCAN_in_the_large_cell": 2.68}, "below_conduction_band_in_HSE06_eV": 2.45}], "levels_of_metastable_charges_between": [{"transition": "(+1/0)", "above_valence_band_eV": {"HSE06": 3.96, "r2SCAN": 3.14}, "below_conduction_band_in_HSE06_eV": 1.82}, {"transition": "(0/-1)", "above_valence_band_eV": {"HSE06": 2.7, "r2SCAN": 2.21}, "below_conduction_band_in_HSE06_eV": 3.08}]}}, "states": [{"method": "HSE06", "charge": 2, "stable_for_fermi_levels_eV": null, "net_spin_μB": 1, "structure": "One C lies 0.69 Å from a 4-fold site of Si, with 3 N at 1.33 to 1.51 Å. One H lies between the sites, with 1 N at 1.04 Å. Those two atoms are 1.91 Å apart. Its largest moments, in μB, are 0.77 on N.", "energy_eV": {"HSE06": 374.341}, "of_which_Kumagai_Oba_correction_eV": 0.745}, {"method": "HSE06", "charge": 1, "stable_for_fermi_levels_eV": [0.0, 2.88], "net_spin_μB": 0, "structure": "One C lies 0.72 Å from a 4-fold site of Si, with 3 N at 1.37 to 1.41 Å. One H lies between the sites, with 1 N at 1.00 Å. Those two atoms are 2.17 Å apart.", "energy_eV": {"HSE06": 372.886}, "of_which_Kumagai_Oba_correction_eV": 0.162, "nearest_atoms": ["C -0.05 -1.01 -0.41", "H 0.05 1.01 0.41", "N 0.14 1.62 -0.38", "N 1.32 -1.09 -0.40", "N -0.73 -0.98 -1.62", "N -0.73 -0.97 0.82", "N 0.11 1.39 2.43", "Si -1.29 2.54 -0.41", "Si 1.75 2.18 -0.41"], "next_state_found": {"method": "HSE06", "higher_by_eV": {"HSE06": 0.45}, "net_spin_μB": 0, "structure": "One H lies between the sites, with 1 N at 1.01 Å. One C lies 0.56 Å from a 4-fold site of Si, with 3 N at 1.39 to 1.41 Å. Those two atoms are 2.17 Å apart."}}, {"method": "HSE06", "charge": 0, "stable_for_fermi_levels_eV": null, "net_spin_μB": 1, "structure": "One C lies 0.92 Å from a 4-fold site of Si, with 3 N at 1.43 to 1.47 Å and 1 H at 1.88 Å. One H lies between the sites, with 1 N at 1.00 Å. Those two atoms are 1.88 Å apart. Its largest moments, in μB, are 0.60 on C.", "energy_eV": {"HSE06": 375.846}, "of_which_Kumagai_Oba_correction_eV": 0}, {"method": "HSE06", "charge": -1, "stable_for_fermi_levels_eV": [2.88, 4.54], "net_spin_μB": 0, "structure": "One C lies between the sites, with 1 H at 1.09 Å and 3 N at 1.48 to 1.53 Å. One H lies between the sites, with 1 C at 1.09 Å and 4 N at 2.06 to 2.30 Å. A 4-fold site of Si is empty, 1.07 Å from the C and 2.15 Å from the H. Those two atoms are 1.09 Å apart.", "energy_eV": {"HSE06": 378.647}, "of_which_Kumagai_Oba_correction_eV": 0.257, "nearest_atoms": ["C 0.04 0.01 0.00", "H -0.02 -1.08 0.00", "N 1.48 0.33 0.00", "N -0.70 0.39 1.29", "N -0.70 0.39 -1.29", "N 0.20 2.90 0.00", "N -2.30 -1.45 0.00"], "next_state_found": {"method": "HSE06", "higher_by_eV": {"HSE06": 1.31}, "net_spin_μB": 0, "structure": "One C lies between the sites, with 3 N at 1.51 to 1.65 Å. One H lies between the sites, with 1 N at 1.01 Å. A 4-fold site of Si is empty, 1.28 Å from the C and 0.90 Å from the H. Those two atoms are 2.18 Å apart."}}, {"method": "HSE06", "charge": -2, "stable_for_fermi_levels_eV": null, "net_spin_μB": 1, "structure": "One C lies between the sites, with 1 H at 1.07 Å and 2 N at 1.42 to 1.43 Å. One H lies between the sites, with 1 C at 1.07 Å and 4 N at 2.12 to 2.48 Å. A 4-fold site of Si is empty, 1.47 Å from the C and 2.16 Å from the H. Those two atoms are 1.07 Å apart. Its largest moments, in μB, are 0.58 on C and 0.10 on N.", "energy_eV": {"HSE06": 383.566}, "of_which_Kumagai_Oba_correction_eV": 0.978}, {"method": "HSE06", "charge": -3, "stable_for_fermi_levels_eV": [4.54, 5.78], "net_spin_μB": 0, "structure": "One C lies 0.76 Å from a 4-fold site of Si, with 1 H at 1.07 Å, 2 N at 1.50 to 1.52 Å and 1 Si at 2.00 Å. One H lies between the sites, with 1 C at 1.07 Å and 4 N at 1.85 to 2.22 Å. Those two atoms are 1.07 Å apart. Of the host's other atoms, these have drawn together: Si–N from 3.11 to 1.88 Å.", "energy_eV": {"HSE06": 387.725}, "of_which_Kumagai_Oba_correction_eV": 1.899, "nearest_atoms": ["C 0.41 0.24 -0.25", "H -0.41 -0.24 0.25", "N 1.62 -0.50 0.22", "N 0.28 1.68 0.20", "N -1.05 -0.50 1.96", "Si -0.06 0.11 -2.20", "N -1.65 -0.14 -1.59"], "next_state_found": {"method": "HSE06", "higher_by_eV": {"HSE06": 0.19}, "net_spin_μB": 0, "structure": "One C lies between the sites, with 1 H at 1.08 Å, 2 N at 1.50 to 1.53 Å and 1 Si at 1.87 Å. One H lies between the sites, with 1 C at 1.08 Å and 3 N at 2.12 to 2.38 Å. A 4-fold site of Si is empty, 1.68 Å from the C and 2.25 Å from the H. Those two atoms are 1.08 Å apart."}}, {"method": "HSE06", "charge": -4, "stable_for_fermi_levels_eV": null, "net_spin_μB": 1, "structure": "One H lies between the sites, with 1 N at 1.02 Å. One C lies between the sites, with 1 N at 1.41 Å and 3 Si at 1.81 to 2.07 Å. A 4-fold site of Si is empty, 0.89 Å from the H and 2.31 Å from the C. Those two atoms are 2.41 Å apart. Its largest moments, in μB, are 0.53 on C, 0.10 on N and 0.10 on N.", "energy_eV": {"HSE06": 394.179}, "of_which_Kumagai_Oba_correction_eV": 3.39}, {"method": "HSE06", "charge": -5, "stable_for_fermi_levels_eV": null, "net_spin_μB": 0, "structure": "One H lies between the sites, with 1 N at 1.02 Å. One C lies between the sites, with 1 N at 1.49 Å and 3 Si at 1.82 to 1.93 Å. A 4-fold site of Si is empty, 0.94 Å from the H and 2.31 Å from the C. Those two atoms are 2.44 Å apart.", "energy_eV": {"HSE06": 399.821}, "of_which_Kumagai_Oba_correction_eV": 5.224}], "search": {"charges_tried": [-5, -4, -3, -2, -1, 0, 1, 2, 3], "r2SCAN_relaxations_in_the_small_cell": 509, "r2SCAN_relaxations_in_the_main_cell": 56, "HSE06_relaxations": 27}, "host_crystal": {"lattice": "relaxed in r²SCAN", "primitive_cell_Å": ["0.0000 0.0000 -2.9056", "3.8027 -6.5865 0.0000", "-7.6055 0.0000 0.0000"], "atoms_Å": ["Si -4.0126 -3.9121 -2.1792", "Si 0.2099 -2.6744 -0.7264", "Si 1.3817 -5.4311 -0.7264", "Si -5.1844 -1.1554 -2.1792", "Si -2.2112 -1.5190 -2.1792", "Si -1.5916 -5.0676 -0.7264", "N -3.8027 -2.1955 -2.1792", "N 0.0000 -4.3910 -0.7264", "N -2.4278 -4.6168 -2.1792", "N -1.3750 -1.9697 -0.7264", "N -4.8211 -4.4109 -0.7264", "N 1.0184 -2.1756 -2.1792", "N 1.4094 -6.3806 -2.1792", "N -5.2121 -0.2059 -0.7264"], "static_permittivity_in_r2SCAN_xx_yy_zz": [7.7, 7.7, 7.7], "supercells": {"small": {"atoms": 84, "nearest_image_Å": 9.6}, "main": {"atoms": 168, "nearest_image_Å": 13.2, "matrix": [[0, 2, 1], [0, 1, -1], [-4, -1, 0]], "k_point": [0.105, -0.188, -0.292]}, "large": {"atoms": 336, "nearest_image_Å": 16.3}}}, "notes_on_the_results": {"notes_with_values_in_HSE06_unless_they_name_another_method": ["C_Si(-4) is metastable: in r²SCAN the same atoms are 0.20 eV lower as another defect, which isn't counted and wasn't itself searched. There: One N lies between the sites, with 1 C at 1.28 Å, 2 Si at 1.79 to 2.11 Å and 1 N at 2.21 Å. One C lies 0.39 Å from a 3-fold site of N, with 1 N at 1.28 Å and 2 Si at 1.79 to 1.83 Å. A 4-fold site of Si is empty, 2.39 Å from the N and 1.98 Å from the C. Those two atoms are 1.28 Å apart.", "C_Si(-4) has more electrons than such parts usually hold, near the conduction band, so some may be the host's own.", "C_Si(-4) has a charge correction of 3.4 eV, so its energy is less sure.", "C_Si(+2) has a state in which atoms of the host have joined or left their sites, which isn't counted, whether the host or a guest holds the further holes. It would lie under the less positive charges for a Fermi level below 0.19 eV."]}, "run_times": ["search of many r²SCAN relaxations, four at a time, in the small cell, 12 runs (84 to 85 atoms): 575 to 1,410 s each on 16 vCPUs (AMD EPYC).", "r²SCAN relaxation, in the main cell, 57 runs: 37 to 181 s each on 8 vCPUs (AMD EPYC, Intel Xeon).", "HSE06 band edges, in the primitive cell (14 atoms): 13 s on 32 vCPUs (AMD EPYC).", "r²SCAN band edges, in the primitive cell, 2 runs (14 atoms): 4 to 16 s each on 32 vCPUs (AMD EPYC).", "HSE06 relaxation, in the main cell, 28 runs: 5 to 15 s each on one H100.", "r²SCAN relaxation, in the large cell: 35 s on 32 vCPUs (AMD EPYC).", "r²SCAN relaxation, in the large cell, 3 runs: 5 to 6 s each on one H100.", "PBE0 relaxation, in the main cell, 4 runs: 5 s each on one H100.", "PBE0 band edges, in the primitive cell (14 atoms): 11 s on 32 vCPUs (AMD EPYC)."]}